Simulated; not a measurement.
{"formula": "In", "space_group": "I4/mmm", "property": "dilute substitutional solute", "of": {"solute": "Sc"}, "method": {"name": "r²SCAN supercell, relaxed in a fixed cell and corrected for its strain", "program": "dft", "known_error": "In pure non-magnetic metals, plain r²SCAN missed 22 measured heats of solution by 0.13 eV on average and up to 0.5, 32 changes of volume by 0.6 Å³ and up to 3.8, with transition metals' the worst, and 18 bindings with a vacancy by 0.07 eV and up to 0.2, and all three heats at saturation were 0.3 to 0.7 eV too high."}, "notes": ["One atom of Sc took the place of one of In in a supercell of 48 atoms that repeats every 9.3 Å, and the atoms were relaxed in the fixed cell.", "No site between the atoms was calculated. Each relaxation kept its starting symmetry, so a lower form with less would have been missed. Zero-point motion and the entropy of vibrations are left out."], "structure": {"cell": {"a": 3.286, "c": 4.872}, "sites": [["In", "2a", 0, 0, 0]], "relaxed_in": "r²SCAN", "starting_structure": "a measured one from the Crystallography Open Database"}, "values": {"replaces": "In", "heat_of_solution_from_its_element_eV": -1.02, "heat_of_solution_at_saturation_eV": 0.61, "change_of_volume_Å3_per_solute_atom": -12.4, "strongest_binding_with_a_neighbouring_vacancy_eV": null}, "ground_state": {"method": "r²SCAN", "program": "dft", "energy_above_hull_meV_per_atom": 0, "magnetic_order": "none"}, "notes_on_the_results": {"notes": ["With a vacancy of In at 3.29 Å, a check fails. Of the 24 atoms over 5.7 Å away, it moves 16 by more than the 0.5 Å that is allowed. The largest such move is In's 1.45 Å, so the supercell may be too small for it, or the crystal unstable. With the atom put back, the supercell doesn't return to the crystal's state, but stays 0.22 eV above it. So any figure below for the binding energy is only as calculated, and doesn't count as a value.", "Its heat of solution is −1.02 eV, counted from hcp Sc (space group P6_3/mmc, ferromagnetic in r²SCAN, unlike the real metal; the moments lower it by about 40 meV per atom), so dissolving it gives off heat. At saturation the heat is 0.61 eV, with a chemical potential, counted from the element at 0 K, of −1.63 eV for Sc, in equilibrium with solid Sc₂In₉ from our own calculations. That heat depends on how stable solid Sc₂In₉ really is, for which only a predicted structure was used. The higher that is, the less dissolves.", "Relaxing moves the nearest atoms: 12 In by 0.07 Å inwards on average. By the cell's stress and the host's bulk modulus, each atom of Sc would shrink the crystal by 12.4 Å³, or 47% of a mean atom's volume. The Sc has next to no moment.", "Its binding energy with a vacancy of In at 3.29 Å is −0.11 eV, so they repel. There the Sc moves 0.30 Å towards the empty site. With other neighbours it is −0.19 eV for In at 3.37 Å. Each is counted from the solute and the vacancy in cells of their own, with every cell corrected for its strain."]}, "run_times": {"this_property": ["Choice of a supercell: 3 s on 16 vCPUs (Intel Xeon).", "r²SCAN single point, 3 runs (1 atom, 6,144 k-points): 31 to 36 s each on 4 vCPUs (AMD EPYC), summing to 1.7 min.", "r²SCAN single point, 9 runs: from 33 s (48 atoms, 18 k-points, spin-polarised) to 2.7 min (47 atoms, 128 k-points) on 16 vCPUs (AMD EPYC), summing to 14 min.", "r²SCAN relaxation in a fixed cell, 8 runs (18 k-points): from 26 s (47 atoms, 5 steps) to 3.6 min (47 atoms, 16 steps) on 16 vCPUs (AMD EPYC), summing to 12 min.", "Together these used 7.2 vCPU-hours.", "Its runs, timed or not, include those on the perfect crystal, but not any shared ones behind its elements' energies and its competing phases."]}}